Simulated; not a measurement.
{"formula": "CePm2PN5", "space_group": "I4/mcm", "property": "relaxed structure and formation energy", "method": {"name": "r²SCAN", "program": "our DFT code", "known_error": "On compounds of trivalent lanthanides with 4f in the core in our tests, it missed measured volumes by 1.5% and five formation enthalpies by 0.1 eV per atom on average. Its competing phases and elements may have used any of our builds. Put on one zero, their energies agreed within 0.13 meV per atom in nine of ten, but about one magnetic run in fifty ended in another state."}, "notes": ["A learned potential took the relaxation's first steps, and DFT finished it. No distortion of lower symmetry was looked for, except any that an order of spins or orbitals brings, so the crystal may be unstable against one.", "The hull is built from a list of measured and predicted phases of these elements, in the same method. Most of those were relaxed by a learned potential and then loosely by DFT, which in a few left the potential's cell as it was.", "The density takes Pm's mass number as 145.", "A label such as N1 counts that element's sites, in the structure's order.", "Our list of phases has no other structure of this formula, so none was compared.", "Pm is calculated as trivalent, with its 4f electrons held in the core, so their moment and levels are left out. Its PAW file is pslibrary's, regenerated with an added f projector that was set by agreement with VASP.", "Holding 4f in the core leaves false steps in formation energy from one lanthanide to the next. The energy above the hull mostly cancels these steps. A frozen 4f shell overstates the lanthanides' contraction. In our r²SCAN tests against measured cells, insulators' volumes were typically 2% too large with Pr or Nd and 1 to 2% too small with Dy to Tm, against 0.5% too large with Y, La or Lu.", "Promethium has no stable isotope, so this crystal is radioactive."], "caution": "Some of these results are doubtful; see the notes after them.", "structure": {"cell": {"a": 6.657, "c": 10.648}, "sites": [["Ce", "4a", 0, 0, 0.25], ["Pm", "8h", 0.1759, 0.6759, 0], ["P", "4b", 0, 0.5, 0.25], ["N", "4c", 0, 0, 0], ["N", "16l", 0.1372, 0.6372, 0.3447]], "relaxed_in": "r²SCAN", "before_relaxation": {"source": "a calculated one from the Alexandria database", "space_group": "I4/mcm", "cell": {"a": 6.684, "c": 10.681}, "sites": [["Ce", "4a", 0, 0, 0.25], ["Pm", "8h", 0.1768, 0.6768, 0], ["P", "4b", 0, 0.5, 0.25], ["N", "4c", 0, 0, 0], ["N", "16l", 0.1372, 0.6372, 0.3452]]}}, "values": {"formation_energy_eV_per_atom": -1.47, "energy_above_hull_meV_per_atom": 3, "band_gap_eV": 0.45, "gap_is_direct": false, "least_direct_gap_eV": 0.5, "density_g_per_cm3": 7.47, "volume_Å3_per_atom": 13.11, "magnetic_order_without_the_4f_moments_of_Pm": "none", "dimensions_of_bonding": 3, "is_polar": false, "nearest_neighbours_Å": {"P–N": 1.64, "Pm–N": 2.42, "Ce–N": 2.66}, "neighbours": {"Ce": "10 N (2 at 2.66 and 8 at 2.77 Å)", "Pm": "8 N (2 at 2.42, 2 at 2.45 and 4 at 2.67 Å) and 1 Pm at 3.31 Å", "P": "4 N at 1.64 Å", "N1": "4 Pm at 2.45 Å and 2 Ce at 2.66 Å", "N2": "1 P at 1.64 Å, 3 Pm (1 at 2.42 and 2 at 2.67 Å) and 2 Ce at 2.77 Å"}, "shortest_distances_of_other_pairs_Å": {"Ce–Pm": 3.62}, "lowest_mixture_of_other_formulas": [{"formula": "Ce2PN4", "space_group": "Pnma", "share_of_atoms": 0.389, "formation_energy_eV_per_atom": -1.49, "structure_is_by_analogy": true}, {"formula": "PmN", "space_group": "Fm-3m", "share_of_atoms": 0.37, "formation_energy_eV_per_atom": -1.671, "structure_is_from": "the Materials Project"}, {"formula": "Pm2P3N7", "space_group": "C2/c", "share_of_atoms": 0.222, "formation_energy_eV_per_atom": -1.237, "structure_is_by_analogy": true}, {"formula": "N2", "space_group": "Pa-3", "share_of_atoms": 0.018, "formation_energy_eV_per_atom": -0.016, "structure_is_from": "the Materials Project"}], "energy_above_that_mixture_meV_per_atom": 3}, "notes_on_the_results": {"notes": ["With a gap as narrow as this crystal's, r²SCAN can put the wrong valley lowest, as it does in Ge.", "Through its 10 N, Ce shares faces with 8 Pm, edges with 4 Ce and 4 P, and corners with 2 Ce and 8 Pm. Through its 8 N, Pm shares faces with 4 Ce and 5 Pm, edges with 2 P, and corners with 4 Ce, 2 Pm and 2 P. Through its 4 N, P shares edges with 4 Ce and 4 Pm, and corners with 4 Pm.", "The formation energy is relative to fcc Ce, double hcp Pm, black P (measured enthalpies usually start from red P or else from white P, which lies higher) and N₂ molecules.", "No moments survive from a start with parallel spins.", "The band gap is indirect, from the zone-boundary point k = (0.5, 0.5, 0) to Γ. The least direct gap lies at the zone-boundary point k = (0.5, 0.5, 0). Here k is in the reciprocal axes of the conventional cell.", "In r²SCAN, a gap as narrow as this crystal's is often half the real one, or less."]}, "run_times": {"relaxation_and_ground_state": ["The learned potential PET-OMat, first guess at the structure, which DFT may not use (18 atoms): 15 s on 4 vCPUs (AMD EPYC).", "Our DFT code, r²SCAN single point, 3 runs (18 atoms): from 25 s (6×6×6 k-mesh) to 49 s (75 k-points, spin-polarised) on 4 vCPUs (Intel Xeon), summing to 1.8 min.", "Our DFT code, r²SCAN relaxation (18 atoms, 75 k-points, 6 steps): 28 s on 4 vCPUs (Intel Xeon).", "Our DFT code, r²SCAN single point with band energies (18 atoms, 5×5×5 k-mesh, bands at 60 k-points): 11 s on 16 vCPUs (Intel Xeon).", "Our DFT code, r²SCAN single point with band energies (18 atoms, 5×5×5 k-mesh, bands at 7 k-points): 29 s on 4 vCPUs (Intel Xeon).", "Together these used 15 vCPU-minutes."]}}